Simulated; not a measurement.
{"material": "amorphous Ge₄₁Ga₁₅Se₂₂Te₂₂", "family": "selector and phase-change alloys", "design": {"base": "Ge", "second": "Te", "second_percent": 22, "third": "Ga", "third_percent": 15, "fourth": "Se", "fourth_percent": 22}, "nominal_atomic_percent": {"Ga": 15.0, "Ge": 41.0, "Se": 22.0, "Te": 22.0}, "method": "One cell of this glass, which learned potentials quenched from the melt and DFT then relaxed. One cell's values scatter about the glass's. The melts were cooled under a load, which was chosen to bring six trial glasses near their measured densities. So fast a quench leaves more disorder than a real glass has, and the composition may really crystallise or unmix. VASP then calculated the cells in r²SCAN+rVV10 at one k-point, without spin. A cell counts as relaxed if no force is over 0.15 eV/Å. A learned potential proposes how the ions follow a strain or a field, and directions in which it slides are pinned. That can leave one cell's modulus a fifth too high. The moduli are Voigt's averages, an upper bound. Neighbours are counted within 0.4 Å of the sum of their covalent radii but not across four-membered rings, and their means are over the atoms. The mean bond length averages each kind of bond's median. The formation energy is from the elements' crystals and molecules, whose runs had their own cutoff and k-meshes, with no correction. The electrons' responses are plain r²SCAN's. The spectrum is of independent electrons on a finer mesh, with the empty bands raised by HSE06's shift. Tauc's line is fitted where α is 100,000 to 400,000 per cm. The index is at 1550 nm, from that spectrum alone. The index leaves out the defects' absorption, below the Tauc gap or under 0.25 eV in r²SCAN. A nearly gapless cell's index can be a fifth from the others'.", "check_against_measurements": {"summary": "Against measurements on chalcogenide films and glasses, this method's mean error, and its root-mean-square error in a change, were: density 3% low and 4% (32 cases, and 1 with no value); Young's modulus 14% low and 20% (32 cases); index 7% high and 11% (18 cases); dielectric constant κ 4% high and 24% (8 cases, and 2 with no value); Tauc gap 22% low and 29% (27 cases). Over amorphous materials of all sorts, they were 1% high and 2% for 50 bond lengths, and 1% high and 13% for 53 coordination numbers. Between like materials the Tauc gap did no better than predicting no change. There were too few cases to judge dielectric constant κ. No formation energy or thermal conductivity was compared.", "properties": {"density": {"bar": "met", "least_change_taken_as_resolved": "10%"}, "Young's modulus": {"bar": "missed, with an error in a change of 20%, against a bar of 13% and 44% for predicting no change", "least_change_taken_as_resolved": "22%"}, "refractive index": {"bar": "missed, with an error in a change of 11%, against a bar of 3.5% and 22% for predicting no change", "least_change_taken_as_resolved": "13%"}, "mean bond length": {"bar": "missed, with an error in a change of 2.7% among films, against a bar of 2% and 22% for predicting no change", "least_change_taken_as_resolved": "4%"}, "mean coordination number": {"bar": "missed, with an error in a change of 13% (15% among films), against a bar of 10% and 69% for predicting no change", "least_change_taken_as_resolved": "17%"}}, "failed": {"Tauc gap, between like materials": "an error in a change of 29%, against a bar of 9% and 24% for predicting no change"}}, "atoms_in_the_cell": {"Ga": 16, "Ge": 41, "Se": 22, "Te": 22}, "density_g_per_cm3": 5.14, "youngs_modulus_gpa": 40.09, "mean_coordination": 3.307, "mean_bond_length_angstrom": 2.556, "formation_energy_ev_per_atom": -0.13, "static_dielectric_constant": 18.569, "refractive_index": 3.941, "tauc_gap_ev": 0.852, "bulk_modulus_gpa": 28.163, "shear_modulus_gpa": 15.874, "electronic_dielectric_constant": 12.984, "hse06_gap_between_levels_at_gamma_ev": 0.784, "failures": [], "structure_from_the_learned_potential": {"cubic_cell_side_angstrom": 14.1, "positions_angstrom": {"Ga": [[12.497, 7.642, 0.088], [4.37, 9.018, 10.638], [1.81, 10.75, 4.361], [7.606, 11.5, 1.796], [5.283, 0.17, 8.533], [9.063, 9.227, 13.262], [9.621, 0.07, 4.238], [0.805, 7.308, 8.497], [1.431, 7.936, 11.711], [9.023, 10.734, 5.32], [4.66, 6.819, 7.226], [5.646, 9.04, 3.936], [10.748, 7.597, 3.953], [10.583, 3.286, 9.769], [5.399, 12.64, 12.459], [3.727, 5.336, 10.451]], "Ge": [[2.366, 1.776, 10.415], [9.62, 0.655, 0.235], [9.019, 3.742, 4.424], [10.366, 0.29, 11.946], [12.796, 0.326, 11.373], [3.32, 1.749, 12.748], [12.403, 7.469, 8.516], [7.558, 5.649, 5.154], [11.05, 2.487, 1.286], [13.011, 2.77, 5.23], [9.495, 6.618, 2.061], [10.93, 3.79, 6.053], [0.606, 3.791, 1.127], [2.29, 14.035, 13.999], [6.917, 3.499, 1.269], [13.962, 1.908, 9.817], [12.918, 2.948, 13.699], [3.87, 3.276, 9.168], [2.952, 3.683, 0.146], [12.45, 10.992, 5.73], [13.421, 11.018, 12.883], [4.396, 3.387, 2.139], [10.623, 11.008, 10.309], [9.357, 7.155, 5.889], [11.684, 6.417, 10.725], [0.667, 3.744, 3.745], [2.198, 0.138, 6.973], [2.508, 4.499, 5.3], [4.205, 10.645, 7.543], [9.287, 4.143, 2.03], [2.867, 13.358, 2.261], [5.655, 0.996, 12.206], [10.869, 5.932, 7.303], [13.22, 1.437, 7.399], [4.115, 5.419, 12.864], [0.915, 10.387, 0.79], [7.21, 1.346, 0.049], [3.417, 2.503, 6.796], [6.113, 10.787, 10.93], [11.41, 9.747, 7.909], [0.379, 7.661, 3.242]], "Se": [[12.955, 9.282, 1.797], [12.84, 4.071, 9.847], [12.699, 6.213, 4.149], [9.521, 2.519, 11.728], [0.284, 9.377, 5.57], [2.311, 6.683, 6.597], [1.339, 5.833, 10.483], [9.019, 9.164, 7.221], [6.93, 11.138, 4.118], [13.195, 8.678, 12.045], [5.643, 8.842, 6.369], [7.165, 9.562, 0.529], [5.367, 1.182, 6.361], [10.144, 7.052, 13.789], [5.863, 4.85, 6.608], [2.958, 13.693, 9.321], [14.023, 13.353, 6.871], [5.274, 6.996, 9.576], [7.857, 1.669, 4.28], [9.592, 12.837, 6.22], [10.83, 10.022, 3.922], [9.392, 13.166, 10.128]], "Te": [[6.488, 11.913, 8.503], [2.644, 1.705, 3.529], [6.23, 2.204, 9.912], [1.918, 9.528, 9.621], [6.676, 5.095, 13.25], [12.001, 1.074, 3.48], [0.391, 12.303, 2.69], [5.878, 13.349, 1.017], [3.556, 12.419, 5.502], [10.777, 11.229, 13.154], [9.304, 5.535, 9.419], [0.55, 6.299, 0.522], [2.852, 11.901, 12.607], [3.458, 9.574, 2.651], [13.472, 12.124, 10.41], [8.252, 9.205, 10.774], [3.719, 5.668, 3.282], [10.492, 1.677, 7.668], [9.928, 12.711, 1.947], [6.865, 6.839, 2.819], [13.698, 0.304, 13.846], [3.665, 8.091, 13.137]]}}, "structure_relaxed_by_dft": {"cubic_cell_side_angstrom": 14.079, "positions_angstrom": {"Ga": [[12.436, 7.498, 14.062], [4.304, 9.102, 10.452], [1.865, 10.495, 4.302], [7.538, 11.632, 1.783], [5.016, 0.174, 8.575], [8.991, 9.262, 13.22], [9.465, 0.263, 4.315], [0.899, 7.255, 8.354], [1.391, 8.013, 11.56], [9.095, 10.82, 5.307], [4.716, 6.724, 7.159], [5.698, 9.038, 3.896], [10.819, 7.766, 3.838], [10.604, 3.317, 9.65], [5.366, 12.67, 12.537], [3.734, 5.379, 10.573]], "Ge": [[2.318, 1.84, 10.488], [9.62, 0.792, 0.26], [8.977, 3.825, 4.375], [10.452, 0.444, 12.012], [12.884, 0.376, 11.533], [3.314, 1.839, 12.786], [12.492, 7.398, 8.413], [7.601, 5.764, 5.062], [11.074, 2.615, 1.297], [12.997, 2.742, 5.294], [9.516, 6.722, 2.014], [10.899, 3.798, 5.965], [0.821, 3.69, 1.323], [2.306, 14.068, 0.018], [6.933, 3.777, 1.114], [13.957, 1.828, 9.752], [13.113, 2.929, 13.812], [3.834, 3.364, 9.257], [3.257, 3.62, 0.489], [12.509, 10.552, 6.002], [13.391, 10.959, 12.93], [4.801, 3.193, 2.446], [10.596, 11.107, 10.538], [9.434, 7.232, 5.785], [11.978, 6.154, 10.603], [0.697, 3.673, 3.865], [2.092, 0.184, 6.594], [2.646, 4.469, 5.205], [4.406, 10.404, 7.579], [9.297, 4.239, 1.992], [2.81, 13.294, 2.38], [5.633, 1.05, 12.209], [10.908, 5.94, 7.197], [13.228, 0.992, 7.252], [4.109, 5.459, 12.982], [0.974, 10.191, 0.747], [7.223, 1.537, 0.007], [2.895, 2.728, 7.035], [6.057, 10.86, 10.868], [11.388, 9.718, 8.126], [0.39, 7.393, 3.005]], "Se": [[12.915, 9.08, 1.714], [12.915, 4.047, 9.354], [12.549, 6.098, 3.891], [9.779, 2.759, 11.803], [0.268, 9.096, 5.437], [2.389, 6.681, 6.448], [1.327, 5.879, 10.423], [9.073, 9.199, 7.172], [6.966, 11.125, 4.115], [13.128, 8.64, 11.988], [5.828, 8.692, 6.302], [7.06, 9.736, 0.45], [4.664, 1.131, 6.386], [10.032, 7.014, 13.683], [5.954, 4.808, 6.465], [2.867, 13.722, 9.544], [13.435, 12.764, 6.261], [5.235, 7.013, 9.525], [7.68, 1.836, 4.497], [9.51, 12.925, 6.234], [11.009, 10.226, 3.966], [9.352, 13.278, 10.303]], "Te": [[6.481, 12.04, 8.44], [2.15, 1.373, 3.918], [6.185, 2.185, 9.842], [1.84, 9.566, 9.441], [6.705, 5.262, 12.996], [11.894, 1.165, 3.477], [0.398, 12.039, 2.662], [5.861, 13.588, 1.131], [3.537, 12.004, 5.587], [10.769, 11.167, 13.42], [9.423, 5.653, 9.398], [0.544, 6.109, 0.331], [2.893, 11.79, 12.862], [3.507, 9.371, 2.565], [13.423, 12.09, 10.515], [8.135, 9.229, 10.759], [3.829, 5.639, 3.198], [10.416, 1.708, 7.606], [9.807, 12.915, 2.038], [6.863, 6.911, 2.694], [13.679, 0.199, 14.056], [3.569, 8.224, 13.011]]}}, "run_times": ["melt and quench on a learned NEP in LAMMPS, and an anneal on PET-MAD-S 1.6, 6 runs (95 to 101 atoms): 1,058 to 1,464 s each on 4 vCPUs (AMD EPYC).", "r²SCAN+rVV10 relaxation in VASP, 6 runs (95 to 101 atoms): 540 to 1,262 s each on 16 vCPUs (AMD EPYC, Intel Xeon).", "r²SCAN response to a field in VASP, 4 runs (95 to 101 atoms): 1,774 to 3,638 s each on 16 vCPUs (AMD EPYC, Intel Xeon).", "r²SCAN+rVV10 force constants in VASP, 4 runs (95 to 101 atoms): 444 to 842 s each on 16 vCPUs (AMD EPYC, Intel Xeon).", "r²SCAN+rVV10 elastic constants in VASP, 6 runs (95 to 101 atoms): 754 to 1,937 s each on 16 vCPUs (AMD EPYC, Intel Xeon).", "HSE06 levels in VASP, 4 runs (95 to 101 atoms): 167 to 275 s each on 16 vCPUs (AMD EPYC, Intel Xeon).", "r²SCAN optical spectrum in VASP, 4 runs (95 to 101 atoms): 379 to 637 s each on 16 vCPUs (AMD EPYC, Intel Xeon)."]}